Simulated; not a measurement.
{"formula": "Sr3Au3Al2", "space_group": "Cmcm", "property": "orbital make-up of the electronic states", "method": {"name": "r²SCAN, with Löwdin's projections of the states", "program": "our DFT code", "known_error": "In our tests on 61 crystals, our DFT code and VASP agreed within 0.05 eV on a centre and 1 point on a share nine times in ten, but another choice of orbitals often changes a share by 10 to 60% of itself, and typically moves a centre by 0.1 eV, or by 0.3 for an early metal's d and 0.7 for a metal's p."}, "notes": ["Our DFT code projects the states on free atoms' orbitals, made orthogonal by Löwdin's method, and our own script averages over energy, so counts and shares are approximate.", "A shell's centre is the mean energy of the middle 80% of its filled states, over all its element's atoms, and its marks are the means around their 10% and 90% points. Its count includes its share of the bonds, so a formally empty shell has one too.", "Energies are from the Fermi level, and states are counted down to −12 eV, or −17 for Al 3p. A shell may have gaps between its marks, so its centre is a mean and needn't be a level. Weight in a distant band can pull a mark far out, and the centre too.", "Densities of states are of both spins, and are converged to about 5%, except beside narrow peaks and in dips. Those at the Fermi level are averaged over about 0.1 eV, so beside a steep edge they take in its tail.", "The rest of the states lies in shells that aren't named, such as most elements' outer s, or in no orbital, as between the atoms. Most metals' empty p shells aren't projected on, so their neighbours' counts and shares take in part of that weight.", "The empty d shell of Sr is projected on for the shares, and not for the counts.", "The d shell of Sr is wide enough to take in part of the neighbours' states, so its weight at the Fermi level can be too high.", "These states are calculated without spin–orbit coupling, which would split Au 5d."], "structure": {"cell": {"a": 4.605, "b": 11.757, "c": 15.242}, "sites": [["Sr", "4c", 0, 0.1278, 0.25], ["Sr", "8f", 0, 0.4213, 0.107], ["Au", "4c", 0, 0.8127, 0.25], ["Au", "8f", 0, 0.1282, 0.0423], ["Al", "8f", 0, 0.2846, 0.5872]], "relaxed_in": "r²SCAN", "starting_structure": "a calculated one from the Alexandria database"}, "values": {"filled_shells": {"Au 5d": {"electrons_per_atom": 9.7, "centre_eV": -4.92, "lower_mark_eV": -5.6, "upper_mark_eV": -4.2}, "Al 3p": {"electrons_per_atom": 2.7, "centre_eV": -2.53, "lower_mark_eV": -5.7, "upper_mark_eV": -0.2}}, "states_at_the_fermi_level_per_eV_per_atom": 0.45, "mean_states_per_eV_per_atom_in_ranges_from_the_fermi_level": {"−1.5 to 0 eV": 0.46, "−0.3 to 0 eV": 0.65, "0 to 0.3 eV": 0.48, "0 to 1.5 eV": 0.55}, "shares_at_the_fermi_level_percent": {"Sr 4d": 41, "Al 3p": 33, "Au 5d": 5, "the rest": 22}, "states_at_the_fermi_level_per_eV_per_atom_of_its_element": {"Sr 4d": 0.49, "Au 5d": 0.059, "Al 3p": 0.59}}, "ground_state": {"method": "r²SCAN", "program": "our DFT code", "energy_above_hull_meV_per_atom": 32, "magnetic_order": "none"}, "notes_on_the_results": {"notes": ["Within 1.5 eV of the Fermi level the density of states, per eV and atom and averaged over about 0.1 eV, is highest (0.77) at the upper end of that range. Within 1.5 eV of the Fermi level it is lowest (0.26) at the lower end of that range."]}, "run_times": {"this_property": ["Our DFT code, r²SCAN single point with density of states, 2 runs (16 atoms, 192 k-points, 1,125-point k-mesh for the density of states): 62 to 86 s each on 16 vCPUs.", "Of these, the runs added for the analysis of the shells (methods run: r²SCAN) used 23 vCPU-minutes.", "Of these, the runs added for the analysis of the Fermi level (methods run: r²SCAN) used 17 vCPU-minutes.", "A calculation may also rest on runs that weren't added for it."]}}